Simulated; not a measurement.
{"formula": "PaPuS3", "space_group": "Pnma", "property": "electric field gradients and quadrupole couplings", "method": {"name": "r²SCAN", "program": "dft", "known_error": "In our tests on 74 crystals, none a known magnet or with a U, 83 quadrupole couplings lay typically 10% from the measured ones, but small ones can be far off, and in four salts with nearly degenerate d orbitals Fe's Mössbauer splittings were mostly 1.6 to 3 times too large."}, "notes": ["The gradients are for atoms at rest. Vzz is the tensor's principal value of largest size. A coupling is the size of eQVzz/h, for the isotope's tabulated quadrupole moment Q (Stone, IAEA, INDC(NDS)-0833, 2021). A site's number counts its element's sites in the structure's order.", "Spin–orbit coupling is left out, which can move the gradients at and beside Pa and Pu. In our tests it moved some heavy elements' by next to nothing, and Bi's in Bi₂Se₃ by over half.", "The gradients are those of the magnetic state, whose order, uneven filling of the orbitals or slight distortion can give a site a gradient or an asymmetry that the structure's symmetry forbids. Where it makes a site's atoms differ, the largest is given. An NQR line leaves out the hyperfine field of that order, which would split it.", "The remaining notes are on the crystal's structure and ground state.", "Few compounds of Pa have been made, so a missing competing phase is likelier than usual.", "A partly filled 5f shell has several states in r²SCAN, and a calculation can end in one that is up to 0.1 eV per atom above the lowest, with another gap and another ranking of the magnetic orders.", "The ground state's moments on protactinium and plutonium are the spins alone, without the orbital moments that spin–orbit coupling brings. The real moments on protactinium and plutonium, and their order, may be quite different, or they may vanish.", "r²SCAN puts the filled 5f levels of protactinium and plutonium too high and the empty ones too low, which can close a gap, and then makes its magnetic order unreliable.", "r²SCAN can give a metal moments that are too large, or that the real one lacks, and can choose the wrong order."], "caution": "Some of these results are doubtful; see the notes after them.", "values": {"sites": {"Pa": {"Vzz_1e21_V_per_m2": null}, "Pu": {"Vzz_1e21_V_per_m2": null}, "S1": {"Vzz_1e21_V_per_m2": 1.52, "asymmetry": 0.95, "Vzz_axis": "along b", "isotope": "33S", "quadrupole_coupling_size_MHz": 2.55, "highest_NQR_line_MHz": 1.45}, "S2": {"Vzz_1e21_V_per_m2": 1.79, "asymmetry": 0.57, "Vzz_axis": "along b", "isotope": "33S", "quadrupole_coupling_size_MHz": 3.0, "highest_NQR_line_MHz": 1.58}, "S3": {"Vzz_1e21_V_per_m2": -2.11, "asymmetry": 0.24, "Vzz_axis": "along b", "isotope": "33S", "quadrupole_coupling_size_MHz": 3.54, "highest_NQR_line_MHz": 1.79}}}, "structure": {"cell": {"a": 7.467, "b": 3.95, "c": 15.247}, "sites": [["Pa", "4c", 0.243, 0.25, 0.0426], ["Pu", "4c", 0.3942, 0.25, 0.7915], ["S", "4c", 0.1228, 0.25, 0.4325], ["S", "4c", 0.3278, 0.25, 0.219], ["S", "4c", 0.4931, 0.25, 0.6004]], "relaxed_in": "r²SCAN", "starting_structure": "a calculated one from the Alexandria database"}, "ground_state": {"method": "r²SCAN", "program": "dft", "energy_above_hull_meV_per_atom": 0, "magnetic_order": "ferromagnetic", "kind_of_order_is_decided_in_this_method": false}, "notes_on_the_results": {"notes": ["In 10²¹ V/m², Vzz comes out as +13.4 (asymmetry 0.92) at Pa and +23.7 (asymmetry 0.79) at Pu. That isn't given as a value, since the f shell may be partly filled, and this calculation can't be relied on for which of its orbitals are filled.", "By Löwdin's projections, S1's p orbital along the axis of Vzz holds 1.47 electrons, and the two across it 1.50 each on average; S2's p orbital along the axis of Vzz holds 1.48 electrons, and the two across it 1.50 each on average; S3's p orbital along the axis of Vzz holds 1.52 electrons, and the two across it 1.49 each on average. These counts move charge from anions to cations, so they compare only between sites with like neighbours, and to about 0.03 electron. In our tests an imbalance of under 0.2 electron followed the gradient poorly.", "Where the asymmetry is near 1, Vzz's sign and axis say little.", "The remaining notes are on the crystal's structure and ground state.", "The magnetic order is undecided, since the lowest states are too close to rank with confidence.", "Spin–orbit coupling takes the ground state's density of states at the Fermi level from 0.43 to 0.74 per eV per atom. So large a change may come from a sharp peak, and is then unreliable."]}, "run_times": {"this_property": ["r²SCAN single point with electric field gradients, 2 runs (20 atoms, spin-polarised): 6.8 min (396 k-points) and 7.8 min (200 k-points) on 16 vCPUs (Intel Xeon).", "r²SCAN single point (20 atoms, 200 k-points, spin-polarised): 10 min on 16 vCPUs (Intel Xeon).", "Together these used 6.7 vCPU-hours."]}}